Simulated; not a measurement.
{"material": "amorphous SiO₂/largely crystalline HfO₂ with an oxide layer of 75% Li and 25% Al", "family": "dipole layers between amorphous silica and largely crystalline hafnia", "design": {"dopant": "Al", "codopant": "Li", "share": 75}, "added_cations_1e14_per_cm2": {"Al": 1.81, "Li": 5.44}, "method": "Learned potentials made this structure. NEP89 quenched the two films, and PET-MAD relaxed them, and then, with every mass set to 25 u, melted the middle of the stack at 5000 K, held it at 3200 K for 4.5 ps, cooled it to 1400 K in 9 ps and then to 100 K, and relaxed it. r²SCAN at 500 eV (PAW, Γ point, dipole correction) then relaxed it for up to 12 steps, towards 0.12 eV/Å. Atoms tagged 0 stayed where the potentials put them, and those tagged 2 moved as one body. The undoped stacks' and crystalline oxides' values were calculated beforehand in the DFT code, with the same PAW files. A threshold shift is the vacuum step of a blank, which is the same stack with a layer of HfO₂, less this stack's.", "check_against_measurements": "This method missed its check: for six elements, differences between mean shifts were 0.32 V off, where 0.25 was allowed and predicting no change gives 0.44. That supports a large change's direction, and not its size. The other quantities are unchecked. Measured with Al alone, in other stacks: +40 mV for each 10¹⁴/cm² (Suarez-Segovia et al., IEEE Electron Device Letters), and +0.12 V for 0.56 nm of its oxide (Zheng et al., IEEE Transactions on Electron Devices, 2022). No measured shift was compared for Li.", "limits": "There is no silicon channel, gate metal or fixed charge, and the layer was put at the interface by hand. The potentials have no explicit long-range electrostatics. PET-MAD's energies favour large dipoles more than r²SCAN's do, so it probably exaggerates differences between layers. The slab's free faces can set its gap. The melt's height is fixed by an assumed volume for each oxide, which the added thickness mostly repeats.", "note": "This is one small glass. Its step scatters from glass to glass by 0.6 to 1.2 V, depending on the layer, so only the mean of many is a prediction. A state's shares are as the DFT code divides it among the atoms, and another division would give other shares.", "zero_of_the_shifts": "The blank only adds HfO₂ to HfO₂, which should shift nothing, yet its vacuum step lies 0.26 ± 0.05 V from that of the stack with no layer, for an unknown cause. So the zero of these shifts is unsure by about that much, and those from the blank were mostly more negative than the measured ones.", "threshold_shift_of_all_cells_V": {"mean": -0.633, "standard_error": 0.081, "cells": 126, "mean_from_the_stack_with_no_layer": -0.372}, "r2SCAN": {"vacuum_step_hafnia_less_silica_eV": -1.077, "slab_gap_eV": 3.515, "highest_filled_state_shares": {"O": 0.93, "Si": 0.05, "Hf": 0.0, "Al": 0.0, "Li": 0.02}, "lowest_empty_state_shares": {"O": 0.45, "Si": 0.0, "Hf": 0.55, "Al": 0.0, "Li": 0.0}, "threshold_shift_V": -0.597, "largest_force_left_eV_per_angstrom": 0.103, "dopants": {"Al": {"effective_coordination_number": 3.99, "oxygen_bond_angstrom": 1.769, "share_of_its_oxygens_on_Si": 0.5, "share_of_its_oxygens_on_Hf": 0.5}, "Li": {"effective_coordination_number": 3.25, "oxygen_bond_angstrom": 1.989, "share_of_its_oxygens_on_Si": 0.53, "share_of_its_oxygens_on_Hf": 0.53}}, "Si_O_Si_bridges": 43, "oxygens_on_one_Si": 10, "O_O_bonds": 0}, "structure_from_the_learned_potentials": {"cell_angstrom": [10.5, 10.5, 28.0], "elements": "O O O Si O O O Si Si Si O O O O Si O O O O O O O O O O Si Si O O O Si Si O Si O O Si O O O Si Si Si O Si O O Si O O O O O O O O Si O Si O O Si Si O Si O Si Si O Si O O O Hf O O Hf O O Hf O O O Hf O O Hf Hf Hf O O Hf Hf O O O Hf Hf O O O O O O O Hf O Hf Hf Hf O O O O O O O Hf O O Hf O O Hf O Hf O O O Hf Hf O Hf O O O O O O O O Hf Hf O Al Li Li O Al Li O O Li O O Li O Li", "tags": "10011101101011011000001010011010111000100000101001110010001011000011011122122111111212222111221121222212211112121222111122112111111121211222212111111111111111", "positions_angstrom": [[10.311, 9.098, 14.814], [8.244, 7.063, 5.278], [1.873, 1.411, 7.097], [2.641, 5.224, 11.355], [0.173, 0.559, 13.032], [2.43, 6.319, 10.237], [1.326, 9.439, 7.366], [7.115, 3.59, 10.603], [9.756, 2.754, 9.68], [7.905, 9.722, 8.573], [6.198, 1.648, 14.078], [9.821, 8.393, 6.556], [2.598, 0.443, 16.498], [1.263, 4.964, 12.168], [4.308, 3.884, 6.486], [1.678, 2.652, 13.109], [5.624, 3.148, 10.225], [9.495, 9.501, 8.903], [7.973, 9.884, 5.363], [5.726, 4.216, 5.763], [7.394, 2.097, 5.63], [3.8, 10.243, 7.591], [10.223, 4.1, 14.205], [7.485, 3.846, 7.68], [7.381, 5.081, 9.888], [7.238, 3.66, 6.067], [0.405, 1.994, 6.846], [0.235, 2.198, 10.865], [7.178, 3.655, 12.229], [1.698, 5.361, 7.833], [1.061, 1.527, 12.1], [2.68, 9.256, 8.214], [3.183, 3.858, 10.592], [6.137, 9.45, 11.219], [8.208, 2.468, 10.158], [7.784, 0.582, 7.693], [1.443, 4.853, 6.303], [3.001, 4.612, 5.792], [4.802, 3.622, 13.36], [8.394, 4.509, 5.288], [8.338, 4.94, 8.538], [3.43, 1.327, 7.487], [1.965, 6.646, 8.772], [0.536, 7.417, 8.829], [9.997, 0.153, 14.443], [4.382, 4.26, 8.09], [9.686, 4.342, 9.351], [0.031, 8.687, 7.959], [7.431, 8.528, 7.535], [4.709, 10.183, 10.923], [6.895, 10.343, 12.354], [6.206, 9.631, 14.919], [0.649, 3.451, 6.21], [0.347, 5.81, 5.499], [7.029, 9.692, 9.88], [4.195, 2.248, 6.399], [9.213, 5.822, 5.814], [9.158, 5.789, 7.441], [6.331, 3.192, 13.546], [9.852, 1.128, 5.966], [6.063, 7.941, 11.717], [1.205, 4.151, 13.589], [8.248, 0.815, 6.139], [3.086, 7.684, 8.154], [8.273, 8.459, 6.12], [10.147, 2.132, 8.242], [3.123, 9.873, 11.228], [4.237, 3.358, 9.441], [3.798, 1.894, 8.959], [6.892, 0.161, 13.919], [2.406, 9.61, 9.77], [2.465, 0.862, 11.636], [9.164, 1.056, 20.446], [5.24, 9.892, 21.147], [9.74, 5.754, 18.625], [3.967, 2.75, 22.344], [5.44, 6.213, 20.834], [8.014, 8.375, 16.342], [9.538, 7.957, 20.058], [2.081, 4.033, 18.742], [8.137, 6.646, 14.2], [10.476, 8.049, 17.573], [8.438, 0.437, 14.311], [2.86, 7.775, 22.091], [6.478, 3.194, 18.394], [1.072, 4.426, 20.651], [5.334, 2.68, 20.804], [7.794, 1.013, 21.982], [0.402, 6.422, 20.634], [5.308, 0.92, 16.997], [7.866, 0.932, 17.089], [6.461, 9.657, 17.204], [2.62, 4.428, 21.954], [3.421, 9.73, 22.539], [8.898, 3.768, 20.179], [7.491, 6.519, 19.798], [0.002, 2.624, 20.911], [9.686, 1.683, 17.496], [6.039, 8.161, 21.636], [6.888, 6.0, 22.332], [3.826, 4.333, 20.309], [6.354, 4.398, 20.427], [1.224, 4.35, 17.023], [8.754, 9.534, 21.945], [1.166, 8.37, 21.181], [1.148, 6.37, 17.106], [8.694, 3.502, 16.969], [3.628, 0.649, 18.152], [7.861, 4.67, 18.724], [8.015, 7.634, 21.506], [2.978, 8.794, 12.35], [9.163, 2.683, 22.464], [3.302, 2.62, 18.25], [1.489, 2.758, 22.516], [1.59, 6.184, 22.395], [1.144, 0.767, 20.976], [4.947, 9.596, 18.805], [8.605, 7.535, 18.161], [7.18, 3.794, 14.791], [5.142, 6.34, 18.797], [10.251, 9.863, 20.383], [3.894, 7.803, 20.433], [7.534, 9.081, 18.782], [6.491, 2.505, 16.604], [6.178, 0.07, 22.722], [5.215, 5.744, 16.777], [5.123, 8.016, 16.808], [0.025, 0.92, 15.814], [7.424, 5.824, 17.025], [3.684, 7.82, 18.344], [8.803, 4.919, 15.334], [1.838, 6.393, 19.086], [7.926, 4.326, 21.83], [2.319, 7.992, 16.485], [6.457, 0.951, 20.418], [3.275, 5.817, 17.198], [2.436, 4.646, 14.528], [6.688, 2.765, 22.312], [9.318, 6.059, 21.842], [3.844, 0.953, 20.468], [4.045, 6.041, 22.353], [1.171, 9.634, 16.945], [2.719, 1.149, 22.115], [0.498, 2.619, 18.877], [4.049, 5.121, 13.933], [6.457, 7.686, 14.931], [7.288, 6.801, 12.45], [10.132, 6.396, 15.706], [9.167, 7.784, 15.138], [3.003, 3.6, 16.163], [10.364, 10.484, 18.388], [4.948, 6.329, 14.809], [4.278, 7.547, 12.114], [2.371, 9.496, 18.617], [4.976, 3.842, 16.192], [3.874, 8.153, 15.255], [3.755, 5.792, 12.345], [3.59, 2.401, 12.37]]}, "structure_after_r2SCAN": {"cell_angstrom": [10.5, 10.5, 28.0], "elements": "O O O Si O O O Si Si Si O O O O Si O O O O O O O O O O Si Si O O O Si Si O Si O O Si O O O Si Si Si O Si O O Si O O O O O O O O Si O Si O O Si Si O Si O Si Si O Si O O O Hf O O Hf O O Hf O O O Hf O O Hf Hf Hf O O Hf Hf O O O Hf Hf O O O O O O O Hf O Hf Hf Hf O O O O O O O Hf O O Hf O O Hf O Hf O O O Hf Hf O Hf O O O O O O O O Hf Hf O Al Li Li O Al Li O O Li O O Li O Li", "tags": "10011101101011011000001010011010111000100000101001110010001011000011011122122111111212222111221121222212211112121222111122112111111121211222212111111111111111", "positions_angstrom": [[10.344, 9.3, 14.794], [8.244, 7.063, 5.278], [1.873, 1.411, 7.097], [2.69, 5.274, 11.355], [0.219, 0.69, 13.001], [2.451, 6.345, 10.225], [1.326, 9.439, 7.366], [7.13, 3.619, 10.588], [9.77, 2.78, 9.672], [7.905, 9.722, 8.573], [6.228, 1.818, 14.042], [9.821, 8.393, 6.556], [2.607, 0.76, 16.476], [1.302, 5.045, 12.159], [4.308, 3.884, 6.486], [1.734, 2.757, 13.103], [5.644, 3.151, 10.222], [9.495, 9.501, 8.903], [7.973, 9.884, 5.363], [5.726, 4.216, 5.763], [7.394, 2.097, 5.63], [3.8, 10.243, 7.591], [10.287, 4.243, 14.232], [7.485, 3.846, 7.68], [7.375, 5.107, 9.863], [7.238, 3.66, 6.067], [0.405, 1.994, 6.846], [0.289, 2.288, 10.84], [7.238, 3.752, 12.198], [1.698, 5.361, 7.833], [1.121, 1.642, 12.08], [2.68, 9.256, 8.214], [3.216, 3.898, 10.596], [6.143, 9.547, 11.226], [8.226, 2.496, 10.152], [7.784, 0.582, 7.693], [1.443, 4.853, 6.303], [3.001, 4.612, 5.792], [4.872, 3.786, 13.341], [8.394, 4.509, 5.288], [8.338, 4.94, 8.538], [3.43, 1.327, 7.487], [1.965, 6.646, 8.772], [0.536, 7.417, 8.829], [10.02, 0.344, 14.412], [4.382, 4.26, 8.09], [9.693, 4.365, 9.343], [0.031, 8.687, 7.959], [7.431, 8.528, 7.535], [4.715, 10.248, 10.882], [6.888, 10.512, 12.307], [6.252, 9.831, 14.888], [0.649, 3.451, 6.21], [0.347, 5.81, 5.499], [7.04, 9.707, 9.881], [4.195, 2.248, 6.399], [9.213, 5.822, 5.814], [9.158, 5.789, 7.441], [6.395, 3.355, 13.528], [9.852, 1.128, 5.966], [6.081, 8.061, 11.782], [1.259, 4.26, 13.593], [8.248, 0.815, 6.139], [3.086, 7.684, 8.154], [8.273, 8.459, 6.12], [10.147, 2.132, 8.242], [3.135, 9.95, 11.211], [4.25, 3.357, 9.446], [3.798, 1.894, 8.959], [6.923, 0.344, 13.87], [2.408, 9.643, 9.764], [2.507, 0.952, 11.609], [9.215, 1.333, 20.4], [5.292, 10.17, 21.1], [9.786, 6.02, 18.594], [4.018, 3.027, 22.298], [5.491, 6.491, 20.788], [8.066, 8.598, 16.304], [9.596, 8.237, 20.011], [2.131, 4.286, 18.706], [8.181, 6.84, 14.184], [10.533, 8.308, 17.521], [8.471, 0.634, 14.228], [2.911, 8.053, 22.044], [6.502, 3.431, 18.377], [1.123, 4.703, 20.605], [5.385, 2.957, 20.758], [7.845, 1.291, 21.936], [0.454, 6.7, 20.588], [5.346, 1.162, 16.934], [7.909, 1.174, 17.032], [6.512, 9.899, 17.164], [2.671, 4.706, 21.907], [3.472, 10.008, 22.493], [8.947, 4.04, 20.134], [7.544, 6.783, 19.758], [0.053, 2.902, 20.865], [9.722, 1.917, 17.46], [6.09, 8.439, 21.59], [6.94, 6.278, 22.285], [3.877, 4.61, 20.262], [6.406, 4.676, 20.381], [1.301, 4.611, 16.987], [8.805, 9.812, 21.898], [1.217, 8.648, 21.135], [1.215, 6.636, 17.059], [8.744, 3.745, 16.97], [3.676, 0.918, 18.102], [7.892, 4.93, 18.691], [8.066, 7.912, 21.459], [2.99, 8.891, 12.349], [9.214, 2.96, 22.417], [3.372, 2.892, 18.204], [1.54, 3.036, 22.47], [1.642, 6.462, 22.349], [1.195, 1.044, 20.929], [4.997, 9.855, 18.752], [8.673, 7.798, 18.128], [7.258, 3.966, 14.755], [5.199, 6.605, 18.748], [10.302, 10.141, 20.336], [3.945, 8.081, 20.386], [7.582, 9.334, 18.751], [6.516, 2.745, 16.589], [6.229, 0.348, 22.676], [5.263, 6.008, 16.73], [5.172, 8.257, 16.749], [0.03, 1.148, 15.761], [7.464, 6.046, 16.973], [3.741, 8.085, 18.298], [8.857, 5.126, 15.326], [1.892, 6.66, 19.04], [7.977, 4.604, 21.783], [2.37, 8.266, 16.429], [6.508, 1.229, 20.371], [3.33, 6.106, 17.138], [2.5, 4.767, 14.507], [6.739, 3.043, 22.266], [9.37, 6.336, 21.795], [3.895, 1.231, 20.422], [4.096, 6.319, 22.307], [1.22, 9.894, 16.899], [2.77, 1.427, 22.068], [0.559, 2.873, 18.839], [4.111, 5.267, 13.933], [6.495, 7.909, 14.877], [7.344, 6.925, 12.455], [10.184, 6.604, 15.675], [9.211, 7.982, 15.11], [3.061, 3.771, 16.155], [10.412, 10.743, 18.346], [4.973, 6.547, 14.751], [4.303, 7.647, 12.157], [2.42, 9.767, 18.564], [5.028, 4.1, 16.128], [3.904, 8.327, 15.203], [3.796, 5.883, 12.321], [3.663, 2.46, 12.468]]}, "run_times": ["melt and quench of 2 cells with the learned potential PET-MAD, 64 runs (158 atoms): 1,994 to 8,509 s each on 4 vCPUs (AMD EPYC, Intel Xeon).", "r²SCAN relaxation, 126 runs (158 atoms): 89 to 1,089 s each on 16 vCPUs (AMD EPYC, Intel Xeon).", "HSE06 single point, 4 runs (158 atoms): 384 to 628 s each on 16 vCPUs (AMD EPYC, Intel Xeon)."]}